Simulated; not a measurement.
{"formula": "Cu3PSe3S", "space_group": "Cm", "property": "point defect", "of": {"defect": "Mg on Cu's site", "site": ["Cu", "2a", 0, 0, 0]}, "method": {"name": "r²SCAN supercell at one k-point, searched from several starting structures in PBEsol, corrected for its size, and set against HSE06's band edges", "program": "VASP 6.6.1, with our DFT code for the band edges and the permittivity, and pydefect 0.10.1 for the correction"}, "notes": ["Only the nearest neighbours are listed, so longer bonds may be left out.", "The remaining notes are on the crystal's structure and ground state.", "r²SCAN puts Cu's and Ag's filled d levels too high, so such a compound's gap is typically 0.6 to 1.1 eV too narrow, and can close."], "caution": "Some of these results are doubtful; see the notes after them.", "structure": {"cell": {"a": 7.631, "b": 7.695, "c": 6.525, "beta": 125.21}, "sites": [["Cu", "2a", 0, 0, 0], ["Cu", "4b", 0.0215, 0.2646, 0.5257], ["P", "2a", 0.5215, 0, 0.0083], ["Se", "2a", 0.1551, 0, 0.7593], ["Se", "4b", 0.1388, 0.2603, 0.2568], ["S", "2a", 0.6315, 0, 0.7748]], "relaxed_in": "r²SCAN", "starting_structure": "a calculated one from the Open Quantum Materials Database"}, "values": {"host_band_gap_eV": 1.13, "stable_charges": [1, 0], "further_charges_may_be_stable": true, "transition_levels": [{"charges": "+1/0", "above_valence_band_eV": 1.09, "below_conduction_band_eV": 0.03, "kind": "shallow donor"}], "formation_energy_with_fermi_level_at_valence_band_top_eV": {"+1": 0.45, "0": 1.55}, "formation_energy_with_fermi_level_in_mid_gap_eV": 1.02, "growth_for_these_energies": {"favours_the_defect": "most", "chemical_potentials_from_elements_at_0_K_eV": {"Mg": -2.78, "Cu": -0.17}, "in_equilibrium_with": ["the phases into which the crystal would decompose, in its place", "solid Cu₃PS₄ from the Materials Project", "solid Cu₃PSe₄ from the Materials Project", "solid CuP₂ from the Materials Project", "solid MgS from the Materials Project", "solid Mg₂P₂Se₆ from the Materials Project"]}}, "ground_state": {"method": "r²SCAN", "program": "our DFT code", "energy_above_hull_meV_per_atom": 11, "magnetic_order": "none"}, "notes_on_the_results": {"notes": ["Charges from +1 to −1 were calculated, in a supercell of 48 atoms whose images lie 10.1 Å apart. There, at one mean-value k-point, away from Γ, VASP relaxed eleven defect structures with PBEsol, and then, with r²SCAN, the best at each charge that the defect held. A relaxation stops, often at its first step in the second functional, once it is predicted to gain under 4 meV more in the first or 8 meV in the second, and that gain is counted. One that runs out of steps may have up to 50 meV left. The size correction (after Kumagai and Oba) uses a static permittivity of 12.4 to 13.0 by axis, from our DFT code's perturbation theory with r²SCAN. That functional gives this crystal a direct gap of only 0.52 eV, so the permittivity is a rough one, from a coarse k-mesh that avoids the points of high symmetry. Of two sites it is on the one that is lowest at a charge of +1, by 0.11 eV in PBEsol. Its other charges were started only there, and on another site its levels may differ.", "Aligned by the mean electrostatic potential, HSE06's valence-band top lies 0.55 eV below r²SCAN's, and its conduction-band bottom 0.15 eV above r²SCAN's, whose gap is 0.43 eV with the supercell's settings. Unless it is said below, a deep level stays put while those edges move, so its depth changes by that edge's shift.", "The level (+1/0) is shallow: no deeper state of its electron was found by a search that began in PBEsol, and a hydrogen-like model with a calculated band mass of 0.4 free-electron masses binds it by roughly 0.034 eV.", "At a charge of +1, it has 1 S at 2.45 Å and 3 Se at 2.55 Å, where Cu had 1 S at 2.30 Å and 3 Se at 2.44 Å.", "These energies put the crystal 9 meV per atom above its competing phases of other formulas, which is within the functional's error, so it is taken as level with them, which narrows the chemical potentials' range or fixes them.", "At a charge of −1 the extra electrons spread widely from each of the search's usual starting structures that settled in PBEsol, whose conduction band lies too low. So four distorted starting structures were relaxed again at a k-point where that band lies 0.16 eV higher. None gave a settled structure with those electrons localised in the gap. A DX centre isn't ruled out.", "The remaining notes are on the crystal's structure and ground state.", "The crystal lies 11 meV per atom above another structure of this formula, one from our own calculations in space group Pmn2_1."], "on_the_method": {"known_error": "Twenty donors' levels were 0.15 eV from measured ones on average, but the seven deeper than 0.1 eV were 0.4 off and the worst 1.4; formation energies were 0.5 eV off for Schottky and Frenkel pairs, nearly all in halides, and a like calculation of neutral oxygen vacancies was 0.8 eV off."}}, "run_times": {"this_property": ["Our DFT code, r²SCAN single point (8 atoms, 60 k-points): 7 s on 4 vCPUs (Intel Xeon 6975P-C).", "Our DFT code, HSE06 single point with band energies (8 atoms, 100 k-points, bands at 3 k-points): 86 s on 16 vCPUs (AMD EPYC).", "Our DFT code, r²SCAN single point with band energies (8 atoms, 128 k-points, bands at 4 k-points): 14 s on 4 vCPUs (AMD EPYC).", "Our DFT code, r²SCAN DFPT permittivity and Born charges with their ground state (8 atoms, 60 k-points): 2.8 min on 16 vCPUs (AMD EPYC).", "Our DFT code, r²SCAN DFPT Γ-point phonons with their ground state (8 atoms, 60 k-points): 11 min on 16 vCPUs (AMD EPYC).", "pydefect, finite-size charge corrections, 10 runs: 2 to 3 s each on 4 vCPUs (AMD EPYC), summing to 29 s.", "Its runs, timed or not, include those on the perfect crystal, and any on an element, but not those behind its hull of competing phases."]}}